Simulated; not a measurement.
{"formula": "Sn3(PO4)F3", "space_group": "R3", "property": "Raman spectrum", "method": {"name": "harmonic modes at Γ, from force constants, Born charges and Raman tensors by perturbation theory in r²SCAN, with Placzek's formula for a powder's areas at 532 nm and 300 K, off resonance", "program": "The DFT code, with our own scripts for the modes, their symmetries and their areas", "known_error": "In our tests on 40 insulators, half of 110 measured Raman lines were met within 1.4%, and nine in ten within 7%; the line of largest area was the one that is measured strongest in 8 of 10 crystals (whose spectra we took from memory), and no efficiency was set against a measured one."}, "notes": ["Strongest means of largest area. Widths aren't calculated, and a narrow line may stand taller.", "Only a few kinds of bond are examined in naming a mode's motion, so it may also stretch others.", "Wavevectors q are in the reciprocal axes of the conventional cell.", "The values leave out spin–orbit coupling.", "The remaining notes are on the crystal's structure and ground state.", "The gap in r²SCAN is typically 20 to 30% too narrow, by our tests."], "caution": "Some of these results are doubtful; see the notes after them.", "values": {"lines_allowed_by_symmetry": 20, "strongest_line_cm-1": 96, "strongest_line_percent_of_area": 18, "strongest_line_efficiency_1e-9_per_cm_per_sr": 89, "total_efficiency_1e-9_per_cm_per_sr": 490, "lines": [{"frequency_cm-1": 62, "symmetry": "E", "area_percent_of_strongest": 79, "kinetic_energy_and_motion": "Sn 74%, O 15%"}, {"frequency_cm-1": 76, "symmetry": "A", "area_percent_of_strongest": 52, "kinetic_energy_and_motion": "O 70%, Sn 23%; turns PO₄ groups"}, {"frequency_cm-1": 86, "symmetry": "E", "area_percent_of_strongest": 30, "kinetic_energy_and_motion": "F 51%, Sn 44%"}, {"frequency_cm-1": 96, "symmetry": "A", "area_percent_of_strongest": 100, "kinetic_energy_and_motion": "Sn 57%, F 41%"}, {"frequency_cm-1": 112, "symmetry": "A", "area_percent_of_strongest": 15, "kinetic_energy_and_motion": "Sn 76%"}, {"frequency_cm-1": 113, "symmetry": "E", "area_percent_of_strongest": 33, "kinetic_energy_and_motion": "Sn 50%, F 27%, O 19%"}, {"frequency_cm-1": 166, "symmetry": "E", "area_percent_of_strongest": 11, "kinetic_energy_and_motion": "F 43%, O 34%"}, {"frequency_cm-1": 200, "symmetry": "A", "area_percent_of_strongest": 2, "kinetic_energy_and_motion": "F 80%"}, {"frequency_cm-1": 215, "symmetry": "E", "area_percent_of_strongest": 11, "kinetic_energy_and_motion": "F 64%, Sn 22%"}, {"frequency_cm-1": 224, "symmetry": "A", "area_percent_of_strongest": 3, "kinetic_energy_and_motion": "F 62%, Sn 28%"}, {"frequency_cm-1": 258, "symmetry": "E", "area_percent_of_strongest": 26, "kinetic_energy_and_motion": "O 70%, Sn 17%; turns PO₄ groups"}, {"frequency_cm-1": 268, "symmetry": "A", "area_percent_of_strongest": 46, "kinetic_energy_and_motion": "O 49%, Sn 29%, P 19%; shifts PO₄ groups"}, {"frequency_cm-1": 375, "symmetry": "A", "area_percent_of_strongest": 63, "kinetic_energy_and_motion": "F 88%; stretches Sn–F"}, {"frequency_cm-1": 393, "symmetry": "E", "area_percent_of_strongest": 11, "kinetic_energy_and_motion": "O 81%, F 16%; bends PO₄ groups"}, {"frequency_cm-1": 426, "symmetry": "E", "area_percent_of_strongest": 5, "kinetic_energy_and_motion": "F 68%, O 22%; stretches Sn–F"}, {"frequency_cm-1": 544, "symmetry": "A", "area_percent_of_strongest": 18, "kinetic_energy_and_motion": "O 73%, P 27%; bends PO₄ groups"}, {"frequency_cm-1": 574, "symmetry": "E", "area_percent_of_strongest": 1, "kinetic_energy_and_motion": "O 70%, P 28%; bends PO₄ groups"}, {"frequency_cm-1": 938, "symmetry": "A", "area_percent_of_strongest": 32, "kinetic_energy_and_motion": "O 76%, P 23%; stretches P–O"}, {"frequency_cm-1": 990, "symmetry": "A", "area_percent_of_strongest": 5, "kinetic_energy_and_motion": "O 81%, P 18%; stretches P–O"}, {"frequency_cm-1": 1045, "symmetry": "E", "area_percent_of_strongest": 8, "kinetic_energy_and_motion": "O 59%, P 40%; stretches P–O antisymmetrically"}], "optical_modes_by_where_symmetry_allows_them": {"Raman and infrared": "10A + 10E"}, "mean_electronic_permittivity": 3.38}, "structure": {"cell": {"a": 11.953, "c": 4.64}, "sites": [["Sn", "9b", 0.0962, 0.5488, 0], ["P", "3a", 0, 0, 0.8362], ["O", "3a", 0, 0, 0.5008], ["O", "9b", 0.0853, 0.9447, 0.9357], ["F", "9b", 0.1315, 0.3966, 0.055]], "relaxed_in": "r²SCAN", "starting_structure": "a measured one from the Crystallography Open Database"}, "ground_state": {"method": "r²SCAN", "program": "dft", "energy_above_hull_meV_per_atom": 0, "magnetic_order": "none"}, "notes_on_the_results": {"notes": ["The line at 62 cm⁻¹ is 79% as strong as the strongest, so the calculation's error could make them change places.", "Polar modes are given at their transverse frequencies, with only the Raman area that is scattered within about 15 cm⁻¹ of those. Their longitudinal and oblique waves scatter at other frequencies, up to 1087 cm⁻¹, and are left out of the lines, the total and the shares.", "Its harmonic spectrum, by frozen waves, leaves it unsettled whether any mode is imaginary. The lowest came out at 3i cm⁻¹ at q = (1/6, 2/3, 1/2)."]}, "run_times": {"this_property": ["r²SCAN DFPT Γ-point phonons, permittivity and Born charges with their ground state (11 atoms, 54 k-points, further k-points of its own for the field's response): 21 s on 16 vCPUs (AMD EPYC).", "r²SCAN DFPT Raman tensors and χ⁽²⁾ with their ground state (11 atoms, 16 k-points, 108-point k-mesh for the density and further k-points of its own for the field's response): 50 s on 16 vCPUs (Intel Xeon).", "Together these used 19 vCPU-minutes."]}}